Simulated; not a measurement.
{"formula": "RbRh(PO4)2", "space_group": "C2/m", "property": "effective masses", "method": {"name": "r²SCAN without spin–orbit coupling or phonons, as the bare bands' conductivity masses, averaged over each edge's carriers at 300 K", "program": "The DFT code and BoltzTraP2 26.3.1"}, "notes": ["A carrier's mass is the harmonic mean over directions.", "The distance to the next band is the least at one k-point, among the states within 0.1 eV of the edge.", "The masses are averaged over magnetic domains.", "The moments are held in their order, which a real crystal may have lost at 300 K. Another order, even of nearly the same energy, can halve or double a heavy mass.", "Values are capped at 50 mₑ. A heavier mass is only rough, and the interpolation's noise can make it far too light.", "The remaining notes are on the crystal's structure and ground state.", "r²SCAN can choose the wrong magnetic order, or give one to a crystal that really has none."], "caution": "Some of these results are doubtful; see the notes after them.", "structure": {"cell": {"a": 8.018, "b": 5.194, "c": 8.297, "beta": 95.83}, "sites": [["Rb", "2a", 0, 0, 0], ["Rh", "2c", 0, 0, 0.5], ["P", "4i", 0.3743, 0, 0.6851], ["O", "4i", 0.2426, 0, 0.5337], ["O", "4i", 0.3141, 0, 0.8483], ["O", "8j", 0.0104, 0.2603, 0.3326]], "relaxed_in": "r²SCAN", "starting_structure": "a calculated one from the Open Quantum Materials Database"}, "values": {"electron_mass_mₑ": 3.3, "electron_masses_by_direction_mₑ": {"along a": 1.6, "along b": 3.6, "normal to the ab plane": "over 50"}, "electron_density_of_states_mass_mₑ": 7.2, "effective_density_of_conduction_states_at_300_K_per_cm3": 4.9e+20, "distance_to_the_next_conduction_band_of_its_spin_eV": 0.19, "hole_mass_mₑ": 10, "hole_masses_by_direction_mₑ": {"at 7° from the normal to the bc plane": 7.2, "along b": 8.1, "at 7° from c": 35}, "hole_density_of_states_mass_mₑ": 16, "effective_density_of_valence_states_at_300_K_per_cm3": 1.6e+21, "distance_to_the_next_valence_band_of_its_spin_eV": 0.01}, "ground_state": {"method": "r²SCAN", "program": "dft", "energy_above_hull_meV_per_atom": 45, "magnetic_order": "antiferromagnetic"}, "notes_on_the_results": {"notes": ["Electrons: 1.57 mₑ along a, 3.58 along b and 170 normal to the ab plane, with a harmonic mean of 3.25. Their density-of-states mass, with all bands and valleys, is 7.24 mₑ. At the edge's own wavevector, the next band of its spin lies 0.37 eV higher. Among the states within 0.1 eV of the edge, that vertical distance falls to about 0.19 eV.", "The gap of these bands, 0.31 eV, is well under HSE06's, 1.08, but HSE06 can overstate the gaps of such compounds, so either may be the nearer.", "The real crystal may be a metal, without these band edges.", "The magnetic cell is twice as large as the crystal's primitive cell. That folds the bands, so the next band can be the same one, brought from another wavevector.", "The remaining notes are on the crystal's structure and ground state.", "In its magnetic order, a distortion shifts atoms by up to 0.02 Å, which is averaged out in the structure that is given.", "Without a U, the gap in r²SCAN of a compound with moments on an open d shell can be several times too narrow.", "The ground state leaves out spin–orbit coupling, which is strong on Rh, and can change or remove the moments, and with them the order and any gap."], "on_the_method": {"known_error": "We have no test on magnets or on bands as narrow as its electrons' and holes', whose masses depend strongly on the functional, and whose real carriers often hop as small polarons."}}, "run_times": {"this_property": ["r²SCAN single point with band energies, 6 runs (24 atoms, 128 k-points, spin-polarised): from 31 s (bands at 1 k-point) to 1.9 min (bands at 274 k-points) on 16 vCPUs, summing to 6.8 min.", "BoltzTraP2, band interpolation and Boltzmann transport (24 atoms, 16 bands, 636 irreducible k-points): 13 s on 4 vCPUs (Intel Xeon).", "Together these used 1.8 vCPU-hours."]}}